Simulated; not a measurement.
{"formula": "TiV2Cu", "space_group": "P4mm", "property": "electric field gradients and quadrupole couplings", "method": {"name": "r²SCAN", "program": "dft", "known_error": "In our tests on 74 crystals, none a known magnet or with a U, 83 quadrupole couplings lay typically 10% from the measured ones, but small ones can be far off, and in four salts with nearly degenerate d orbitals Fe's Mössbauer splittings were mostly 1.6 to 3 times too large."}, "notes": ["The gradients are for atoms at rest. Vzz is the tensor's principal value of largest size. A coupling is the size of eQVzz/h, for the isotope's tabulated quadrupole moment Q (Stone, IAEA, INDC(NDS)-0833, 2021). A site's number counts its element's sites in the structure's order.", "The gradients are those of the magnetic state, whose order, uneven filling of the orbitals or slight distortion can give a site a gradient or an asymmetry that the structure's symmetry forbids. Where it makes a site's atoms differ, the largest is given. An NQR line leaves out the hyperfine field of that order, which would split it.", "The remaining notes are on the crystal's structure and ground state.", "r²SCAN can give a metal moments that are too large, or that the real one lacks, and can choose the wrong order.", "r²SCAN's large moments on V made several metals' volumes over 5% too large in our tests."], "caution": "Some of these results are doubtful; see the notes after them.", "structure": {"cell": {"a": 3.092, "c": 5.901}, "sites": [["Ti", "1a", 0, 0, 0], ["V", "1a", 0, 0, 0.4931], ["V", "1b", 0.5, 0.5, 0.2651], ["Cu", "1b", 0.5, 0.5, 0.7475]], "relaxed_in": "r²SCAN", "starting_structure": "a calculated one from the Alexandria database"}, "values": {"sites": {"Ti": {"Vzz_1e21_V_per_m2": 1.21, "asymmetry": 0.0, "isotope": "49Ti", "quadrupole_coupling_size_MHz": 7.2, "highest_NQR_line_MHz": 1.54}, "V1": {"Vzz_1e21_V_per_m2": 0.89, "asymmetry": 0.0, "isotope": "51V", "quadrupole_coupling_size_MHz": 1.12, "highest_NQR_line_MHz": 0.24}, "V2": {"Vzz_1e21_V_per_m2": 3.07, "asymmetry": 0.0, "isotope": "51V", "quadrupole_coupling_size_MHz": 3.86, "highest_NQR_line_MHz": 0.828}, "Cu": {"Vzz_1e21_V_per_m2": -2.6, "asymmetry": 0.0, "Vzz_axis": "along c (towards a neighbouring V)", "isotope": "63Cu", "quadrupole_coupling_size_MHz": 13.9, "highest_NQR_line_MHz": 6.93}}}, "ground_state": {"method": "r²SCAN", "program": "dft", "energy_above_hull_meV_per_atom": 66, "magnetic_order": "antiferromagnetic"}, "notes_on_the_results": {"notes": ["By Löwdin's projections, Cu's d orbitals hold 9.66 electrons, and dxy + dx²−y² − (dxz + dyz)/2 − dz² is +0.02, with z along the axis of Vzz. These counts move charge from anions to cations, so they compare only between sites with like neighbours, and to about 0.03 electron. A positive imbalance makes Vzz more positive, but uneven p orbitals, which aren't counted, often outweigh it.", "At Ti, V1 and V2, a coarser mesh of k-points may change the gradient by up to a quarter, or by 0.04 × 10²¹ V/m² where it is small."]}, "run_times": {"this_property": ["r²SCAN single point with electric field gradients, 2 runs (8 atoms, spin-polarised): 51 s (1,728 k-points) and 83 s (4,000 k-points) on 16 vCPUs (AMD EPYC).", "r²SCAN single point (8 atoms, 864 k-points, spin-polarised): 86 s on 4 vCPUs (AMD EPYC).", "Together these used 41 vCPU-minutes."]}}